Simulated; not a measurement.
{"formula": "C17H13NO2", "space_group": "P2_1", "property": "band gap", "method": {"name": "HSE06, without phonons or spin–orbit coupling, but for the values that name the coupling", "program": "dft", "known_error": ""}, "notes": ["Coordinates of k are in the reciprocal axes of the conventional cell."], "caution": "The crystal's structure or ground state is in some doubt; see the notes after the results.", "values": {"band_gap_eV": 2.76, "gap_type": "indirect", "valence_top_at": "zone-boundary point k = (0, 0, 0.5)", "conduction_bottom_at": "Γ", "least_direct_gap_eV": 2.79, "least_direct_gap_at": "Γ", "band_gap_with_spin_orbit_eV": 2.76}, "structure": {"cell": {"a": 5.09, "b": 13.857, "c": 8.37, "beta": 101.45}, "sites": [["C", "2a", -0.0072, 0, 0.3035], ["C", "2a", -0.0666, 0.0559, 0.7521], ["C", "2a", 0.0611, 0.3389, 0.9264], ["C", "2a", 0.115, 0.6615, 0.6502], ["C", "2a", 0.1581, 0.8421, 0.2188], ["C", "2a", 0.1779, 0.9172, 0.3336], ["C", "2a", 0.2347, 0.4935, 0.8337], ["C", "2a", 0.2634, 0.4167, 0.9455], ["C", "2a", 0.3495, 0.7683, 0.2415], ["C", "2a", 0.4071, 0.6407, 0.7221], ["C", "2a", 0.4315, 0.5655, 0.852], ["C", "2a", 0.3243, 0.9856, 0.9077], ["C", "2a", 0.3845, 0.9148, 0.4714], ["C", "2a", 0.3507, 0.0622, 0.0188], ["C", "2a", 0.4835, 0.4127, 0.0736], ["C", "2a", 0.4307, 0.3402, 0.5056], ["C", "2a", 0.4477, 0.2666, 0.6215], ["H", "2a", 0.0237, 0.7028, 0.7374], ["H", "2a", 0.1719, 0.5636, 0.1469], ["H", "2a", 0.2072, 0.5392, 0.36], ["H", "2a", 0.0378, 0.1231, 0.7364], ["H", "2a", 0.0999, 0.7065, 0.5414], ["H", "2a", 0.2025, 0.1191, 0.008], ["H", "2a", 0.2713, 0.3394, 0.3979], ["H", "2a", 0.3049, 0.2076, 0.6027], ["H", "2a", 0.3357, 0.7133, 0.1481], ["H", "2a", 0.3929, 0.9722, 0.5597], ["H", "2a", 0.5144, 0.7061, 0.7696], ["H", "2a", 0.5064, 0.353, 0.1588], ["H", "2a", 0.5086, 0.6135, 0.6268], ["O", "2a", 0.0779, 0.2726, 1.0257], ["O", "2a", 0.1167, 0.9771, 0.7799], ["N", "2a", 0.0496, 0.0759, 0.3927]], "relaxed_in": "r²SCAN+rVV10", "starting_structure": "a measured one from the Crystallography Open Database"}, "ground_state": {"method": "r²SCAN+rVV10", "program": "dft", "energy_above_hull_meV_per_atom": 200, "band_gap_eV": 2.04, "magnetic_order": "none"}, "notes_on_the_results": {"notes": ["Spin–orbit coupling doesn't change the gap in r²SCAN on this structure, and so is taken not to change HSE06's.", "The remaining notes are on the crystal's structure and ground state.", "The crystal's relaxation moved far from the starting structure.", "Its volume ends 8% smaller and its cell's c ends 7% shorter than in the measured structure from which it began. The calculation leaves out thermal and zero-point expansion."]}, "run_times": {"this_property": ["HSE06 single point with band energies (66 atoms, 20 k-points, bands at 7 k-points): 70 s on 32 vCPUs (Intel Xeon).", "r²SCAN single point, 2 runs (66 atoms): 13 s (20 k-points) and 39 s (80 k-points) on 16 vCPUs (Intel Xeon).", "r²SCAN single point with band energies, 2 runs (66 atoms, 20 k-points): 13 s (bands at 32 k-points) and 16 s (bands at 55 k-points) on 16 vCPUs (AMD EPYC).", "r²SCAN+SOC single point with band energies (66 atoms, 20 k-points, with a search for the band edges over many further k-points): 72 s on 16 vCPUs (AMD EPYC).", "Together these used 78 vCPU-minutes.", "Of these, the runs added for a study of the band edges with spin–orbit coupling (methods run: r²SCAN, r²SCAN+SOC) used 41 vCPU-minutes.", "A calculation may also rest on runs that weren't added for it."]}}